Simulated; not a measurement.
{"formula": "ScVSbO6", "space_group": "C2/c", "property": "effective masses", "method": {"name": "r²SCAN+U without spin–orbit coupling or phonons, as the bare bands' conductivity masses, averaged over each edge's carriers at 300 K", "program": "The DFT code and BoltzTraP2 26.3.1"}, "notes": ["A carrier's mass is the harmonic mean over directions.", "The distance to the next band is the least at one k-point, among the states within 0.1 eV of the edge.", "A density-of-states mass is that of one band with both spins which would hold as many carriers.", "The moments are held in their order, which a real crystal may have lost at 300 K. Another order, even of nearly the same energy, can halve or double a heavy mass.", "These masses can depend strongly on the U, and with the same U two codes differed by a quarter in one of our tests. Real carriers in such a crystal may hop as small polarons, which are left out.", "Coordinates of k are in the reciprocal axes of the conventional cell.", "The remaining notes are on the crystal's structure and ground state.", "r²SCAN+U can choose the wrong magnetic order, or give one to a crystal that really has none.", "A U can give moments to a compound with one d electron that really has none, as it does the metal SrVO₃, and VO₂, whose ions really pair.", "With a U, an order of the d orbitals can distort a crystal far more than it really does."], "caution": "Some of these results are doubtful; see the notes after them.", "structure": {"cell": {"a": 5.007, "b": 8.902, "c": 9.111, "beta": 90.72}, "sites": [["Sc", "4a", 0, 0, 0], ["V", "4e", 0, 0.3375, 0.25], ["Sb", "4e", 0, 0.664, 0.25], ["O", "8f", 0.1491, 0.4955, 0.1336], ["O", "8f", 0.1692, 0.1719, 0.1328], ["O", "8f", 0.184, 0.1754, 0.6352]], "relaxed_in": "r²SCAN+U (U = 1 eV on V)", "starting_structure": "a calculated one from the Alexandria database"}, "values": {"electron_mass_mₑ": 3.5, "electron_masses_by_direction_mₑ": {"at 5° from the normal to the bc plane": 1.5, "at 5° from c": 8.5, "along b": 14}, "electron_density_of_states_mass_mₑ": 4.7, "effective_density_of_conduction_states_at_300_K_per_cm3": 2.6e+20, "conduction_bottom_at": "Γ", "distance_to_the_next_conduction_band_of_its_spin_eV": 0.0, "distance_to_the_conduction_bottom_of_the_other_spin_eV": 0.66, "hole_mass_mₑ": 7.7, "hole_masses_by_direction_mₑ": {"at 20° from [10−1]": 5.6, "along b": 7.6, "at 12° from [101]": 13}, "hole_density_of_states_mass_mₑ": 6.4, "effective_density_of_valence_states_at_300_K_per_cm3": 4e+20, "valence_top_at": "near k = (0.55, 0, −0.32)", "distance_to_the_next_valence_band_of_its_spin_eV": 0.02, "distance_to_the_valence_top_of_the_other_spin_eV": 1.08}, "ground_state": {"method": "r²SCAN+U", "program": "dft", "energy_above_hull_meV_per_atom": 71, "magnetic_order": "ferromagnetic", "kind_of_order_is_decided_in_this_method": false}, "notes_on_the_results": {"notes": ["HSE06 puts the conduction bottom at zone-boundary point k = (0.5, 0.5, 0), so the electrons' masses may differ from these.", "The gap of these bands, 1.12 eV, is well under HSE06's, 2.68, but HSE06 can overstate the gaps of such compounds, so either may be the nearer.", "The remaining notes are on the crystal's structure and ground state.", "The crystal's relaxation began in space group P-31c with 18 atoms in the primitive cell, and didn't keep that symmetry.", "The magnetic order is undecided, since the lowest states are too close to rank with confidence.", "The gap depends on the order: in r²SCAN+U and on the same k-points, another state, with opposed spins and no net moment, has a gap that is 0.16 eV wider."], "on_the_method": {"known_error": "We have no test on magnets or on bands as narrow as its electrons' and holes', whose masses depend strongly on the functional and the U, and whose real carriers often hop as small polarons."}}, "run_times": {"this_property": ["r²SCAN+U single point with band energies, 6 runs (18 atoms, 240 k-points, spin-polarised): from 18 s (bands at 1 k-point) to 66 s (bands at 320 k-points) on 16 vCPUs (AMD EPYC), summing to 4.0 min.", "BoltzTraP2, band interpolation and Boltzmann transport (18 atoms, 6 bands, 538 irreducible k-points): 10 s on 4 vCPUs (AMD EPYC).", "Together these used 65 vCPU-minutes."]}}